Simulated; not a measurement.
{"formula": "ZnIn2GaSn2", "space_group": "Ibam", "property": "Bader charges", "method": {"name": "r²SCAN, with Bader's analysis of the density", "program": "our DFT code", "known_error": "In our tests on over 100 crystals, our DFT code's and VASP's mean charges of an element differed by 0.01 e in the median, and by about 0.3 e at most, in perchlorates, where our DFT code's match a calculation with all the electrons."}, "notes": ["A Bader charge is not an oxidation state: in a salt it's usually smaller, and in an alloy it also counts how the atoms share the space.", "Our own script averages the atoms' charges, and gives any maximum of the density on a bond between two like atoms of a non-metal or metalloid to those atoms.", "Electrons between the atoms, as in an electride, count as an atom's unless the density has a maximum there.", "The values leave out spin–orbit coupling.", "The remaining notes are on the crystal's structure and ground state.", "r²SCAN puts grey tin, the reference for Sn, about 0.1 eV per atom too far below white tin, the metal (against the real difference in Mehl et al., arXiv:2010.07168). So a metal's formation energy can be about 0.1 eV too high for each Sn atom, as our fit to measured intermetallics also finds, with a wide scatter. That changes its energy above the hull only where elemental Sn is a competing phase."], "values": {"mean_charges_e": {"Zn": 0.08, "In": 0.23, "Ga": -0.02, "Sn": -0.27}, "mean_basin_volumes_Å3": {"Zn": 17.9, "In": 26.9, "Ga": 20.5, "Sn": 27.7}}, "structure": {"cell": {"a": 6.188, "b": 15.958, "c": 5.976}, "sites": [["Zn", "4a", 0, 0, 0.25], ["In", "8j", 0.2347, 0.3176, 0], ["Ga", "4b", 0.5, 0, 0.25], ["Sn", "8j", 0.2353, 0.12, 0]], "relaxed_in": "r²SCAN", "starting_structure": "a calculated one from the Alexandria database"}, "ground_state": {"method": "r²SCAN", "program": "our DFT code", "energy_above_hull_meV_per_atom": 126, "magnetic_order": "none"}, "run_times": {"this_property": ["Our DFT code, r²SCAN single point with Bader charges (12 atoms, 320 k-points): 19 s on 16 vCPUs (AMD EPYC)."]}}